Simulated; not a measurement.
{"formula": "Co7Al12", "space_group": "P-1", "property": "magnetic moments under pressure", "method": {"name": "r²SCAN, from cells of slightly less and more volume with the shape and atoms relaxed, at 0 K", "program": "dft", "known_error": "In our tests of r²SCAN on three strongly magnetic metals, the net moment's fall with pressure was within 12% of the measured one in two of them, but three times too small in YFe₂, and in 29 crystals whose d ln m/d ln V was 1 or more, another meta-GGA found no magnetic order in half, and typically differed by a factor of two in the rest."}, "notes": ["The remaining notes are on the crystal's structure and ground state.", "r²SCAN puts the magnetic metals Cr, Fe and Co too low in energy beside many of their compounds, so one that has been made can seem unstable, most of all where that element is among its competing phases.", "r²SCAN can give a metal moments that are too large, or that the real one lacks, and can choose the wrong order."], "caution": "The crystal's structure or ground state is in some doubt; see the notes after the results.", "structure": {"cell": {"a": 4.68, "b": 6.308, "c": 8.667, "alpha": 88.38, "beta": 73.99, "gamma": 83.53}, "sites": [["Co", "1a", 0, 0, 0], ["Co", "2i", 0.1139, 0.3584, 0.1125], ["Co", "2i", 0.2443, 0.5197, 0.5818], ["Co", "2i", 0.4346, 0.8566, 0.4038], ["Al", "2i", 0.1195, 0.1874, 0.4913], ["Al", "2i", 0.1857, 0.2932, 0.8235], ["Al", "2i", 0.256, 0.8589, 0.7015], ["Al", "2i", 0.2889, 0.5405, 0.3023], ["Al", "2i", 0.338, 0.0031, 0.1653], ["Al", "2i", 0.3397, 0.6659, 0.97]], "relaxed_in": "r²SCAN", "starting_structure": "a guess, made by putting other elements into another crystal's structure, and relaxing or resizing it with learned potentials"}, "values": {"log_moment_slope_with_log_volume": 1.93, "hydrostatic_bulk_modulus_GPa": 151}, "ground_state": {"method": "r²SCAN", "program": "dft", "energy_above_hull_meV_per_atom": 66, "magnetic_order": "antiferromagnetic", "kind_of_order_is_decided_in_this_method": false}, "notes_on_the_results": {"notes": ["With 2% less and more volume (steps of 0.02 in ln V), and the shape and atoms relaxed, in the same magnetic order, the pressure changes by +3.16 and −2.90 GPa, which is a bulk modulus of 151 GPa. Each 1% of volume changes a by 0.34%, b by 0.30% and c by 0.35%, and the angles too.", "The integral of the spin density's size, which is 0.17 μB per atom, changes by −3.77% when squeezed and by +3.93% when stretched, so d ln m/d ln V is 1.93.", "The remaining notes are on the crystal's structure and ground state.", "The magnetic order is undecided, since the lowest states are too close to rank with confidence."]}, "run_times": {"this_property": ["r²SCAN relaxation in a fixed cell, 9 runs (38 atoms, 216 k-points, spin-polarised): from 4.2 min (2 steps) to 7.2 min (4 steps) on 16 vCPUs (AMD EPYC), summing to 54 min."]}}